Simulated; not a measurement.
{"material": "a (001) superlattice of anatase TiO₂ and SnO₂, with 2 and 2 planes of cations in turn, stress-free", "wanted": "its energy against competing phases", "series": ["a (001) superlattice of anatase TiO₂ and SnO₂, stress-free: the number of planes of each changes", "a (001) superlattice of anatase TiO₂ and another oxide, with 2 and 2 planes of cations in turn, stress-free: that oxide changes", "a (hkl) superlattice of anatase TiO₂ and SnO₂, with 2 and 2 planes of cations in turn, stress-free: the layers' plane changes"], "method": "Plane-wave PAW DFT in VASP 6.6.1 (a patched build, r10), at 0 K and without spin, in a neutral periodic cell, Ti₄Sn₄O₁₆. It has a cutoff of 600 eV, mostly the GW potentials, a correction for Pulay stress, and 8 k-points, moved a quarter of a step off Γ. The learned potential PET-MAD searched for distortions from 34 shaken starts, and PBEsol relaxed its lowest minimum. Each functional relaxed the atoms and the lattice itself, and went on downhill wherever a vibration at Γ was unstable, alone or with a strain, whose stiffness was taken from the learned potential. So only distortions with this cell's period were tried. Each other phase has its own search and relaxations, in a cell and on a k-mesh of its own. HSE06's energies are for the r²SCAN+rVV10 structures, as PBEsol's on a fine k-mesh plus the hybrid's change from it on a coarse one.", "definitions": "A formula unit is that of the undoped host, TiO₂, with its share of any added or missing atoms. Energies have no zero-point or thermal part, and no surfaces. A cell's framework is the bonds of the cations on Ti's sites, up to 1.3 times each one's mean length. The cell counts as its phase while it keeps most of the ideal framework's bonds, gains few others, and keeps roughly its shape, so it may be tilted, distorted, or rebuilt around a dopant. Coordinations are Hoppe's effective ones. Other compounds of these elements, which weren't tried, may lie lower.", "known_errors": ["Against measurements, where the first method is judged by marks that were set beforehand.", "The enthalpy from undoped rutile to anatase, brookite and α-PbO₂-type TiO₂, in r²SCAN+rVV10, PBEsol, the LDA and HSE06: 3 changes are off by 169%, 287%, 240% and 305% of their mean size (mark 50%); the sign is right in 0, 0, 0 and 0 of 3 (mark 100%). That misses.", "No superlattice has a check against measurements.", "No energy of splitting has a check against measurements.", "In four cases, finer k-meshes moved these energies by up to 1.5 meV per formula unit (6% of that difference), and HSE06's by up to 4 meV (1% of that one).", "The learned potential slightly favours polar forms. Of the first 135 cells that were searched again from another seed, two ended lower, by 1 and 4 meV per formula unit. "], "a_formula_unit_could_split_into": {"anatase TiO₂": 0.5, "rutile SnO₂": 0.5}, "its energy over the compounds into which it could split, in meV per formula unit": {"r²SCAN+rVV10": 235.3, "PBEsol": 190.7, "LDA": 219.0, "HSE06": 184.2, "methods_agree_on_the_sign": "yes"}, "each_phase_in_r²SCAN+rVV10": {"anatase": {"space_group": "Pmma", "a_b_c_A": [3.835, 3.9, 10.009], "volume_per_formula_unit_A3": 37.43, "mean_bond_A_and_coordination": {"Sn": [2.036, 5.9], "Ti": [1.968, 6.0]}, "framework's_bonds": {"ideal": 48, "lost": 0, "new": 0}, "largest_shift_from_an_ideal_site_A": 0.19, "HSE06_gap_eV": 3.65}, "anatase TiO₂": {"space_group": "I4_1/amd", "a_b_c_A": [3.775, 3.775, 9.528], "volume_per_formula_unit_A3": 33.94, "mean_bond_A_and_coordination": {"Ti": [1.945, 6.0]}, "framework's_bonds": {"ideal": 48, "lost": 0, "new": 0}, "largest_shift_from_an_ideal_site_A": 0.0, "HSE06_gap_eV": 3.69}, "rutile SnO₂": {"space_group": "P4_2/mnm", "a_b_c_A": [4.747, 4.747, 3.201], "volume_per_formula_unit_A3": 36.07, "mean_bond_A_and_coordination": {"Sn": [2.061, 6.0]}, "framework's_bonds": {"ideal": 48, "lost": 0, "new": 0}, "largest_shift_from_an_ideal_site_A": 0.01, "HSE06_gap_eV": 2.91}}, "run_times": ["a search with the learned potential PET-MAD, 3 runs (24 atoms): 56 to 84 s each on 16 vCPUs (AMD EPYC).", "PBEsol relaxation in VASP, 6 runs (24 atoms): 154 to 585 s each on 16 vCPUs (AMD EPYC, Intel Xeon).", "PBEsol forces on displaced atoms in VASP, 3 runs (24 atoms): 558 to 1,277 s each on 16 vCPUs (AMD EPYC).", "r²SCAN+rVV10 relaxation in VASP, 4 runs (24 atoms): 640 to 1,258 s each on 16 vCPUs (AMD EPYC, Intel Xeon).", "PBEsol permittivity and Born charges by perturbation theory in VASP, 4 runs (24 atoms): 833 to 1,533 s each on 16 vCPUs (AMD EPYC).", "r²SCAN+rVV10 forces on displaced atoms in VASP, 5 runs (24 atoms): 772 to 1,434 s each on 16 vCPUs (AMD EPYC, Intel Xeon).", "r²SCAN+rVV10 relaxation under constant forces in VASP (24 atoms): 423 s on 16 vCPUs (Intel Xeon).", "r²SCAN+rVV10 levels on a fine mesh in VASP (24 atoms): 668 s on 16 vCPUs (AMD EPYC).", "PBEsol relaxation under constant forces in VASP (24 atoms): 186 s on 16 vCPUs (AMD EPYC).", "PBEsol levels on a fine mesh in VASP, 4 runs (24 atoms): 229 to 277 s each on 16 vCPUs (AMD EPYC, Intel Xeon).", "LDA relaxation in VASP, 3 runs (24 atoms): 190 to 320 s each on 16 vCPUs (AMD EPYC, Intel Xeon).", "LDA forces on displaced atoms in VASP, 4 runs (24 atoms): 155 to 730 s each on 16 vCPUs (AMD EPYC).", "LDA permittivity and Born charges by perturbation theory in VASP (24 atoms): 830 s on 16 vCPUs (AMD EPYC).", "LDA relaxation under constant forces in VASP (24 atoms): 160 s on 16 vCPUs (AMD EPYC).", "LDA levels on a fine mesh in VASP (24 atoms): 255 s on 16 vCPUs (AMD EPYC).", "HSE06 single point in VASP, 3 runs (24 atoms): 485 to 1,297 s each on 32 vCPUs (AMD EPYC, Intel Xeon).", "dielectric-dependent hybrid single point in VASP (24 atoms): 605 s on 32 vCPUs (Intel Xeon)."]}